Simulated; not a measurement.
{"formula": "Sr2Nb2O7", "space_group": "Cmc2_1", "property": "electric field gradients and quadrupole couplings", "method": {"name": "r²SCAN", "program": "dft", "known_error": "In our tests on 74 crystals, 83 quadrupole couplings of various elements lay typically 10% from the measured ones, and within 25% four times in five, though small ones can be far off."}, "notes": ["The gradients are for atoms at rest. Vzz is the tensor's principal value of largest size. A coupling is the size of eQVzz/h, for the isotope's tabulated quadrupole moment Q (Stone, IAEA, INDC(NDS)-0833, 2021). A site's number counts its element's sites in the structure's order.", "The remaining notes are on the crystal's structure and ground state.", "In a wide-gap oxide of Ti, V, Nb, Ta, Mo or W, the gap in r²SCAN is typically 0 to 15% below the measured edge of absorption, by our tests."], "structure": {"cell": {"a": 3.961, "b": 26.88, "c": 5.736}, "sites": [["Sr", "4a", 0, 0.0515, 0], ["Sr", "4a", 0, 0.2078, 0.4339], ["Nb", "4a", 0, 0.3383, 0.4677], ["Nb", "4a", 0, 0.4419, 0.9989], ["O", "4a", 0, 0.0486, 0.5265], ["O", "4a", 0, 0.1508, 0.0029], ["O", "4a", 0, 0.2855, 0.6798], ["O", "4a", 0, 0.3001, 0.2056], ["O", "4a", 0, 0.3895, 0.7947], ["O", "4a", 0, 0.4073, 0.3027], ["O", "4a", 0, 0.4924, 0.752]], "relaxed_in": "r²SCAN", "starting_structure": "a measured one from the Crystallography Open Database"}, "values": {"sites": {"Sr1": {"Vzz_1e21_V_per_m2": 6.16, "asymmetry": 0.13, "isotope": "87Sr", "quadrupole_coupling_size_MHz": 45.4, "highest_NQR_line_MHz": 7.56}, "Sr2": {"Vzz_1e21_V_per_m2": 10.8, "asymmetry": 0.51, "isotope": "87Sr", "quadrupole_coupling_size_MHz": 79.5, "highest_NQR_line_MHz": 13.0}, "Nb1": {"Vzz_1e21_V_per_m2": -7.84, "asymmetry": 0.65, "Vzz_axis": "towards a neighbouring O", "isotope": "93Nb", "quadrupole_coupling_size_MHz": 60.7, "highest_NQR_line_MHz": 9.76}, "Nb2": {"Vzz_1e21_V_per_m2": -7.98, "asymmetry": 0.44, "Vzz_axis": "towards a neighbouring O", "isotope": "93Nb", "quadrupole_coupling_size_MHz": 61.8, "highest_NQR_line_MHz": 10.1}, "O1": {"Vzz_1e21_V_per_m2": 2.69, "asymmetry": 0.37, "isotope": "17O", "quadrupole_coupling_size_MHz": 1.66, "highest_NQR_line_MHz": 0.487}, "O2": {"Vzz_1e21_V_per_m2": 3.16, "asymmetry": 0.2, "isotope": "17O", "quadrupole_coupling_size_MHz": 1.95, "highest_NQR_line_MHz": 0.581}, "O3": {"Vzz_1e21_V_per_m2": -1.68, "asymmetry": 0.41, "isotope": "17O", "quadrupole_coupling_size_MHz": 1.04, "highest_NQR_line_MHz": 0.303}, "O4": {"Vzz_1e21_V_per_m2": -1.51, "asymmetry": 0.77, "isotope": "17O", "quadrupole_coupling_size_MHz": 0.936, "highest_NQR_line_MHz": 0.257}, "O5": {"Vzz_1e21_V_per_m2": 1.03, "asymmetry": 0.43, "isotope": "17O", "quadrupole_coupling_size_MHz": 0.639, "highest_NQR_line_MHz": 0.185}, "O6": {"Vzz_1e21_V_per_m2": 2.13, "asymmetry": 0.66, "isotope": "17O", "quadrupole_coupling_size_MHz": 1.32, "highest_NQR_line_MHz": 0.369}, "O7": {"Vzz_1e21_V_per_m2": 1.82, "asymmetry": 0.74, "isotope": "17O", "quadrupole_coupling_size_MHz": 1.13, "highest_NQR_line_MHz": 0.311}}}, "ground_state": {"method": "r²SCAN", "program": "dft", "energy_above_hull_meV_per_atom": 0, "magnetic_order": "none"}, "notes_on_the_results": {"notes": ["By Löwdin's projections, Nb1's d orbitals hold 3.07 electrons, and dxy + dx²−y² − (dxz + dyz)/2 − dz² is −0.03, with z along the axis of Vzz; Nb2's d orbitals hold 3.08 electrons, and dxy + dx²−y² − (dxz + dyz)/2 − dz² is −0.02, with z along the axis of Vzz. These counts move charge from anions to cations, so they compare only between sites with like neighbours, and to about 0.03 electron. A positive imbalance makes Vzz more positive, but uneven p orbitals, which aren't counted, often outweigh it."]}, "run_times": {"this_property": ["r²SCAN single point with electric field gradients (22 atoms, 160 k-points): 16 s on 16 vCPUs (AMD EPYC).", "r²SCAN single point (22 atoms, 160 k-points): 25 s on 16 vCPUs (Intel Xeon).", "Together these used 11 vCPU-minutes."]}}